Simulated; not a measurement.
{"material": "amorphous Sc₀.₉Al₀.₁O₁.₅ on monolayer WSe₂", "family": "amorphous insulators on monolayer channels", "design": {"channel": "WSe2", "host": "Sc", "guest": "Al", "share": 0.1, "nitrogen": 0}, "what": "one periodic stack of amorphous Sc₀.₉Al₀.₁O₁.₅ and monolayer WSe₂, with two interfaces", "formula": "Al5Sc45W12H8O79Se24", "method": "A stack is periodic, with one perfect trigonal prismatic sheet of 12 formula units between the two faces of a film of the insulator. The film was melted and quenched alone by the learned potential PET-MAD, with every mass set to 25 u, and four hydrogens on each face, which extra anions balance (two H₂O in an oxide). Restraints kept it within 21 Å, the anions apart, and each hydrogen on an anion near its face. That potential, with D3's dispersion, laid the sheet on the film and set the stack's height. Then r²SCAN+rVV10 relaxed its atoms for up to about eight steps at Γ, and r²SCAN at one other k-point lined up the sheet and the film's middle by the potentials at their atoms. The insulator's edges are medians over 6 cells of the glass alone, which PET-MAD quenched and r²SCAN relaxed. They are from PBE0 with 1/ε∞ of exact exchange, in one snapshot of PET-MAD's zero-point and 300 K vibrations. The sheet is cut from the 2H crystal, as r²SCAN+rVV10 relaxes that. Its edges are the free sheet's in HSE06, each moved as spin–orbit coupling moves r²SCAN's. The code is our DFT code, but for the crystal, the spin–orbit shifts and the glass's ε∞, which are VASP's.", "check_against_measurements": {"summary": "This method failed its check, against 20 barriers for holes by photoemission on MoS₂ and WS₂ of one or more layers. A change of insulator was 1.31 eV off (root mean square), where 0.5 was allowed and predicting no change gives 1.28. The values were 1.0 eV off, and the worst, one each of TiO₂ and ZnO, 2.5 eV. Three changes of channel on silica were 0.95 eV off, against 0.57. Six conduction edges by internal photoemission were from 0.4 eV too low to 1.4 eV too high. These figures are from before hydrogen was tethered to the anions in the melt. The channel's gap, which the barrier for electrons subtracts, is unchecked, as are the density, the permittivity and the bonds.", "properties": {}}, "caveats": ["The barriers rest on the dipoles of the film's faces, which the potential and the assumed amount of hydrogen set, and the standard errors leave that out. The potential feels no long-range field, and nothing keeps a film unpolarised. So a stack's barriers are for the film's middle, between faces whose own can differ by 2 eV. An insulator that is grown on a sheet may meet it quite differently, and its screening of the sheet's gap isn't included.", "A stack has a gap if r²SCAN gives it over 0.3 eV at its one k-point. The others are averaged in, and the mean is unsound if they are the majority.", "By our own rule, a cell is partly crystallised if its cations' strongest Bragg peak is over half a perfect crystal's. Glassy ones have 0.15 to 0.4 of it, and some lie between.", "The hybrid's gaps of these glasses can miss those of real films by about 2 eV either way. Silica's is 9.9 eV against a measured 8.9 (Afanas'ev and Stesmans, 2000).", "The quick quench leaves defects in some films, such as molecules of water, or silicon with under four anions."], "this_stack": {"electron_barrier_ev": 2.028, "hole_barrier_ev": 2.171, "r2scan_gap_at_one_k_point_ev": 2.262}, "mean_of_all_stacks": {"electron_barrier_ev": 2.127, "hole_barrier_ev": 2.07, "percent_with_a_gap": 100.0}, "partly_crystallised": false, "strongest_bragg_peak_of_the_cations": 0.213, "closest_pair_across_without_hydrogen": {"atoms": "Se–O", "angstrom": 2.79}, "hydrogens_on_no_anion": 0, "oxygens_with_two_or_more_hydrogens": 0, "quench_ps": 15.0, "structure_from_learned_potential": {"lattice_angstrom": [[11.424, 0.0, 0.0], [-5.712, 9.894, 0.0], [0.0, 0.0, 22.692]], "sites_fractional": [["W", 0.2041, 0.698, 0.0655], ["Se", 0.8702, 0.3644, 0.992], ["Se", 0.8713, 0.3672, 0.1388], ["W", 0.3717, 0.0346, 0.0661], ["Se", 0.0382, 0.6984, 0.9911], ["Se", 0.0371, 0.6999, 0.1364], ["W", 0.2045, 0.1997, 0.0651], ["Se", 0.8706, 0.8667, 0.9905], ["Se", 0.8723, 0.8666, 0.1365], ["W", 0.3705, 0.5326, 0.0659], ["Se", 0.0378, 0.2, 0.9916], ["Se", 0.0377, 0.1994, 0.138], ["W", 0.5377, 0.8651, 0.0662], ["Se", 0.2033, 0.5311, 0.9926], ["Se", 0.2038, 0.5327, 0.1393], ["W", 0.5369, 0.3664, 0.0669], ["Se", 0.2066, 0.0343, 0.9914], ["Se", 0.2022, 0.0314, 0.1378], ["W", 0.7038, 0.7004, 0.0644], ["Se", 0.3717, 0.3664, 0.9925], ["Se", 0.3697, 0.3657, 0.1395], ["W", 0.8709, 0.0333, 0.0644], ["Se", 0.5358, 0.6991, 0.992], ["Se", 0.5384, 0.699, 0.1389], ["W", 0.7037, 0.2003, 0.0662], ["Se", 0.3726, 0.8671, 0.9941], ["Se", 0.37, 0.8656, 0.1392], ["W", 0.8714, 0.5321, 0.0644], ["Se", 0.538, 0.2022, 0.9938], ["Se", 0.5374, 0.2, 0.1402], ["W", 0.0381, 0.8667, 0.0634], ["Se", 0.7029, 0.5315, 0.9921], ["Se", 0.7072, 0.5363, 0.1379], ["W", 0.0373, 0.3661, 0.0656], ["Se", 0.7024, 0.0332, 0.9925], ["Se", 0.7047, 0.0324, 0.1387], ["O", 0.2939, 0.9664, 0.7747], ["O", 0.4128, 0.1019, 0.6523], ["Sc", 0.6748, 0.3386, 0.7272], ["O", 0.1434, 0.6809, 0.5048], ["O", 0.7975, 0.9145, 0.6152], ["Sc", 0.8124, 0.5251, 0.576], ["O", 0.6728, 0.1536, 0.7211], ["O", 0.4745, 0.8928, 0.3841], ["Sc", 0.5038, 0.2593, 0.5956], ["Sc", 0.3747, 0.2053, 0.4775], ["Sc", 0.773, 0.0799, 0.6737], ["Sc", 0.0766, 0.0222, 0.4373], ["Sc", 0.5974, 0.8601, 0.4438], ["O", 0.3304, 0.8193, 0.692], ["Al", 0.6508, 0.3472, 0.3157], ["Sc", 0.2054, 0.0538, 0.6313], ["O", 0.3165, 0.6556, 0.8642], ["Sc", 0.0721, 0.1556, 0.3114], ["Sc", 0.1329, 0.2499, 0.701], ["Sc", 0.3708, 0.1464, 0.3448], ["O", 0.8479, 0.4634, 0.764], ["O", 0.4656, 0.1183, 0.4224], ["O", 0.6673, 0.5639, 0.4377], ["Sc", 0.1306, 0.756, 0.6694], ["O", 0.388, 0.4933, 0.3479], ["Sc", 0.6033, 0.5453, 0.6592], ["O", 0.6597, 0.4865, 0.2804], ["Sc", 0.4576, 0.0217, 0.7201], ["O", 0.634, 0.7904, 0.8187], ["O", 0.2235, 0.8888, 0.5988], ["Sc", 0.7037, 0.1322, 0.5421], ["O", 0.4986, 0.9208, 0.7891], ["Sc", 0.1324, 0.7639, 0.3139], ["Sc", 0.5633, 0.6027, 0.7799], ["Sc", 0.8343, 0.945, 0.8035], ["O", 0.2544, 0.5954, 0.7599], ["O", 0.278, 0.1365, 0.8421], ["O", 0.2999, 0.5911, 0.4297], ["O", 0.8073, 0.7125, 0.3456], ["O", 0.4269, 0.8663, 0.4997], ["Al", 0.9693, 0.2323, 0.797], ["Al", 0.3538, 0.0362, 0.8497], ["O", 0.7504, 0.0315, 0.3843], ["O", 0.5235, 0.2028, 0.7829], ["Al", 0.2583, 0.5049, 0.8226], ["O", 0.0946, 0.5592, 0.6633], ["O", 0.7869, 0.3595, 0.3581], ["O", 0.5963, 0.7476, 0.3716], ["O", 0.7113, 0.6421, 0.582], ["O", 0.5791, 0.3562, 0.5133], ["O", 0.9542, 0.8606, 0.8093], ["O", 0.2245, 0.989, 0.4786], ["O", 0.7327, 0.2075, 0.4573], ["O", 0.0809, 0.6946, 0.7602], ["O", 0.9833, 0.9969, 0.3609], ["Sc", 0.5907, 0.5562, 0.3559], ["O", 0.4018, 0.7269, 0.5964], ["O", 0.1747, 0.4556, 0.5467], ["O", 0.1, 0.1848, 0.6186], ["O", 0.2512, 0.1726, 0.2781], ["Sc", 0.289, 0.7828, 0.7929], ["Sc", 0.1316, 0.0077, 0.7759], ["O", 0.9206, 0.4299, 0.5627], ["Sc", 0.9365, 0.0569, 0.561], ["O", 0.7347, 0.7818, 0.2527], ["Al", 0.0051, 0.5132, 0.4962], ["O", 0.9551, 0.5662, 0.2744], ["O", 0.3605, 0.3907, 0.4862], ["O", 0.5055, 0.0776, 0.8847], ["Sc", 0.3335, 0.9175, 0.4348], ["O", 0.3099, 0.1883, 0.5625], ["Sc", 0.8726, 0.6792, 0.4218], ["Sc", 0.9092, 0.2032, 0.4261], ["O", 0.0218, 0.6579, 0.3827], ["Sc", 0.614, 0.0975, 0.3749], ["O", 0.4641, 0.4375, 0.598], ["O", 0.3769, 0.4524, 0.8116], ["O", 0.5263, 0.1202, 0.5501], ["O", 0.2402, 0.8599, 0.8703], ["Sc", 0.4159, 0.9324, 0.5886], ["O", 0.9701, 0.2859, 0.719], ["Sc", 0.0368, 0.4969, 0.7475], ["O", 0.8584, 0.5342, 0.4825], ["Sc", 0.8875, 0.6694, 0.7766], ["O", 0.87, 0.1874, 0.5968], ["O", 0.515, 0.6434, 0.6979], ["O", 0.0727, 0.9048, 0.6917], ["O", 0.2356, 0.4256, 0.6586], ["O", 0.9556, 0.8366, 0.4706], ["O", 0.6801, 0.3984, 0.6391], ["O", 0.0121, 0.1407, 0.478], ["O", 0.8939, 0.0656, 0.2697], ["O", 0.7243, 0.974, 0.5129], ["O", 0.0671, 0.2975, 0.36], ["O", 0.816, 0.9716, 0.724], ["Sc", 0.2708, 0.3499, 0.5744], ["O", 0.967, 0.6934, 0.6063], ["Sc", 0.8899, 0.814, 0.6421], ["Sc", 0.3361, 0.6317, 0.6756], ["O", 0.0316, 0.8243, 0.2561], ["O", 0.6049, 0.9837, 0.6186], ["Sc", 0.6885, 0.3687, 0.4423], ["O", 0.2082, 0.6376, 0.3174], ["O", 0.5357, 0.7002, 0.5044], ["O", 0.5554, 0.4326, 0.7365], ["O", 0.0484, 0.1367, 0.784], ["Sc", 0.56, 0.5352, 0.5139], ["O", 0.5439, 0.3494, 0.3748], ["O", 0.0316, 0.9495, 0.5777], ["Sc", 0.6151, 0.823, 0.5785], ["O", 0.7147, 0.5951, 0.8306], ["O", 0.8179, 0.1196, 0.8319], ["Sc", 0.2584, 0.3942, 0.4124], ["Sc", 0.0084, 0.4854, 0.3542], ["Sc", 0.3937, 0.2821, 0.783], ["O", 0.2597, 0.1809, 0.7171], ["O", 0.7844, 0.6754, 0.7077], ["Sc", 0.0386, 0.39, 0.6135], ["Sc", 0.0841, 0.8242, 0.5335], ["O", 0.0814, 0.395, 0.8236], ["O", 0.2537, 0.1939, 0.4033], ["Sc", 0.7818, 0.8824, 0.3268], ["Sc", 0.629, 0.1007, 0.8223], ["Sc", 0.3135, 0.6533, 0.515], ["O", 0.2559, 0.9411, 0.3527], ["Sc", 0.8193, 0.6725, 0.2605], ["O", 0.0016, 0.412, 0.4379], ["O", 0.55, 0.1697, 0.3046], ["Sc", 0.3828, 0.6715, 0.3547], ["H", 0.2933, 0.2187, 0.2419], ["H", 0.8591, 0.0591, 0.2305], ["H", 0.0665, 0.919, 0.249], ["H", 0.9782, 0.5419, 0.2372], ["H", 0.7264, 0.6289, 0.8703], ["H", 0.5777, 0.8305, 0.8069], ["H", 0.2506, 0.8279, 0.908], ["H", 0.3721, 0.6833, 0.8988]]}, "structure_after_r2scan": {"lattice_angstrom": [[11.424, 0.0, 0.0], [-5.712, 9.894, 0.0], [0.0, 0.0, 22.692]], "sites_fractional": [["W", 0.25, 0.7162, 0.0647], ["Se", 0.9161, 0.3828, 0.9912], ["Se", 0.9164, 0.383, 0.1389], ["W", 0.4185, 0.0519, 0.0651], ["Se", 0.0826, 0.7151, 0.9906], ["Se", 0.0851, 0.7178, 0.1377], ["W", 0.2501, 0.217, 0.0648], ["Se", 0.9166, 0.8841, 0.9897], ["Se", 0.9175, 0.8851, 0.1369], ["W", 0.4166, 0.5494, 0.065], ["Se", 0.0841, 0.2175, 0.9907], ["Se", 0.0826, 0.2155, 0.1384], ["W", 0.5827, 0.8819, 0.0644], ["Se", 0.2484, 0.5473, 0.9922], ["Se", 0.2498, 0.5498, 0.1388], ["W", 0.5827, 0.3835, 0.0664], ["Se", 0.2516, 0.0514, 0.9911], ["Se", 0.2493, 0.0487, 0.1378], ["W", 0.7497, 0.719, 0.0642], ["Se", 0.4176, 0.3831, 0.9914], ["Se", 0.4154, 0.3833, 0.1395], ["W", 0.9166, 0.0505, 0.0638], ["Se", 0.5818, 0.7156, 0.9903], ["Se", 0.5827, 0.7165, 0.1383], ["W", 0.7488, 0.2178, 0.0652], ["Se", 0.4178, 0.8847, 0.9919], ["Se", 0.417, 0.8831, 0.1384], ["W", 0.9181, 0.5502, 0.0649], ["Se", 0.5836, 0.2199, 0.992], ["Se", 0.5833, 0.2171, 0.14], ["W", 0.0831, 0.8831, 0.0637], ["Se", 0.7495, 0.5494, 0.9921], ["Se", 0.7523, 0.5538, 0.1379], ["W", 0.0822, 0.3821, 0.0652], ["Se", 0.7486, 0.0509, 0.9908], ["Se", 0.7485, 0.049, 0.1373], ["O", 0.2894, 0.9647, 0.773], ["O", 0.4021, 0.0996, 0.653], ["Sc", 0.6649, 0.3327, 0.7259], ["O", 0.1254, 0.6766, 0.5062], ["O", 0.7772, 0.9067, 0.613], ["Sc", 0.8032, 0.5274, 0.5786], ["O", 0.6678, 0.1473, 0.7203], ["O", 0.4536, 0.8836, 0.3844], ["Sc", 0.4898, 0.2534, 0.5948], ["Sc", 0.3568, 0.1975, 0.4775], ["Sc", 0.7605, 0.0642, 0.6711], ["Sc", 0.0602, 0.0154, 0.4367], ["Sc", 0.5767, 0.8505, 0.4432], ["O", 0.32, 0.8154, 0.6903], ["Al", 0.6313, 0.3391, 0.3158], ["Sc", 0.198, 0.0507, 0.6337], ["O", 0.3159, 0.6602, 0.8628], ["Sc", 0.0571, 0.1511, 0.3119], ["Sc", 0.1161, 0.2405, 0.7006], ["Sc", 0.3515, 0.1367, 0.3447], ["O", 0.8371, 0.4602, 0.763], ["O", 0.4457, 0.1089, 0.4227], ["O", 0.6503, 0.5544, 0.4375], ["Sc", 0.1175, 0.7513, 0.6708], ["O", 0.3693, 0.4849, 0.3485], ["Sc", 0.5906, 0.5397, 0.6575], ["O", 0.643, 0.4805, 0.2809], ["Sc", 0.4519, 0.016, 0.7176], ["O", 0.6384, 0.7982, 0.8118], ["O", 0.2094, 0.8846, 0.5998], ["Sc", 0.685, 0.1228, 0.5418], ["O", 0.493, 0.9189, 0.7877], ["Sc", 0.1145, 0.7551, 0.3154], ["Sc", 0.5649, 0.6063, 0.7771], ["Sc", 0.8403, 0.9485, 0.7993], ["O", 0.2459, 0.5941, 0.7599], ["O", 0.2797, 0.1393, 0.8411], ["O", 0.281, 0.5834, 0.4295], ["O", 0.7889, 0.7071, 0.3469], ["O", 0.4101, 0.8583, 0.5], ["Al", 0.9709, 0.2352, 0.8002], ["Al", 0.3676, 0.0493, 0.8448], ["O", 0.7324, 0.0249, 0.3839], ["O", 0.5125, 0.1946, 0.7817], ["Al", 0.2565, 0.5078, 0.8223], ["O", 0.0841, 0.5545, 0.6646], ["O", 0.7677, 0.3512, 0.3584], ["O", 0.5777, 0.7403, 0.3695], ["O", 0.6901, 0.6306, 0.5797], ["O", 0.5555, 0.3429, 0.5111], ["O", 0.9506, 0.8584, 0.8107], ["O", 0.2064, 0.9828, 0.48], ["O", 0.7144, 0.2001, 0.4577], ["O", 0.0719, 0.6922, 0.762], ["O", 0.9673, 0.9897, 0.3605], ["Sc", 0.5723, 0.5478, 0.3557], ["O", 0.3853, 0.7176, 0.5954], ["O", 0.1598, 0.4496, 0.5473], ["O", 0.0812, 0.1841, 0.6168], ["O", 0.2309, 0.1601, 0.2786], ["Sc", 0.2829, 0.7831, 0.7933], ["Sc", 0.1312, 0.0071, 0.7785], ["O", 0.9091, 0.4289, 0.5649], ["Sc", 0.9218, 0.05, 0.56], ["O", 0.7385, 0.7875, 0.2505], ["Al", 0.987, 0.509, 0.4971], ["O", 0.9374, 0.5597, 0.2752], ["O", 0.3412, 0.3818, 0.4866], ["O", 0.5162, 0.0889, 0.8831], ["Sc", 0.3139, 0.909, 0.4361], ["O", 0.2943, 0.1811, 0.5637], ["Sc", 0.855, 0.6745, 0.4235], ["Sc", 0.8906, 0.196, 0.4258], ["O", 0.0013, 0.6494, 0.384], ["Sc", 0.5946, 0.0897, 0.3753], ["O", 0.4486, 0.4284, 0.5985], ["O", 0.3763, 0.4577, 0.8101], ["O", 0.5083, 0.1097, 0.5503], ["O", 0.2566, 0.8741, 0.8709], ["Sc", 0.3987, 0.9211, 0.5887], ["O", 0.9663, 0.2866, 0.7228], ["Sc", 0.0287, 0.4941, 0.7492], ["O", 0.8405, 0.5299, 0.4849], ["Sc", 0.8777, 0.6642, 0.7789], ["O", 0.8512, 0.1792, 0.5975], ["O", 0.5047, 0.64, 0.6958], ["O", 0.0685, 0.9054, 0.6954], ["O", 0.2229, 0.4186, 0.6593], ["O", 0.9379, 0.8328, 0.473], ["O", 0.6669, 0.3938, 0.6386], ["O", 0.9933, 0.1324, 0.4775], ["O", 0.8817, 0.0671, 0.2696], ["O", 0.703, 0.9644, 0.512], ["O", 0.0484, 0.2907, 0.3616], ["O", 0.847, 0.9742, 0.7152], ["Sc", 0.2554, 0.3431, 0.5748], ["O", 0.9508, 0.695, 0.612], ["Sc", 0.8816, 0.8311, 0.6539], ["Sc", 0.3224, 0.6246, 0.6751], ["O", 0.0186, 0.8165, 0.2563], ["O", 0.5874, 0.9734, 0.6201], ["Sc", 0.6729, 0.364, 0.4421], ["O", 0.1873, 0.6272, 0.3187], ["O", 0.5161, 0.6896, 0.5026], ["O", 0.5503, 0.4299, 0.7362], ["O", 0.0467, 0.1369, 0.7877], ["Sc", 0.5425, 0.5254, 0.5137], ["O", 0.5257, 0.3415, 0.3751], ["O", 0.0178, 0.9479, 0.5827], ["Sc", 0.596, 0.8114, 0.5765], ["O", 0.7075, 0.5936, 0.8329], ["O", 0.815, 0.1141, 0.8283], ["Sc", 0.2399, 0.387, 0.4131], ["Sc", 0.9899, 0.4772, 0.3553], ["Sc", 0.3865, 0.2852, 0.7819], ["O", 0.2497, 0.1792, 0.7166], ["O", 0.7681, 0.6757, 0.7124], ["Sc", 0.0247, 0.3833, 0.6144], ["Sc", 0.0651, 0.8217, 0.5367], ["O", 0.0797, 0.3974, 0.827], ["O", 0.2354, 0.1868, 0.4026], ["Sc", 0.7672, 0.8784, 0.3267], ["Sc", 0.6307, 0.1007, 0.8189], ["Sc", 0.2934, 0.644, 0.5146], ["O", 0.2346, 0.9319, 0.3553], ["Sc", 0.8081, 0.6656, 0.263], ["O", 0.9813, 0.406, 0.4393], ["O", 0.5301, 0.1613, 0.3051], ["Sc", 0.3646, 0.6631, 0.3541], ["H", 0.2607, 0.1766, 0.2382], ["H", 0.8516, 0.0326, 0.2305], ["H", 0.0458, 0.911, 0.2555], ["H", 0.9653, 0.5385, 0.2384], ["H", 0.7192, 0.6358, 0.8709], ["H", 0.5777, 0.8353, 0.803], ["H", 0.2806, 0.8471, 0.9069], ["H", 0.378, 0.6945, 0.8951]]}, "definitions": "The barrier for holes is the channel's valence edge less the insulator's, and that for electrons is the insulator's conduction edge less the channel's. By our own rule, the glass's valence edge passes over one filled level for every 20 anions, which in oxides usually puts it 0.2 to 0.7 eV under the highest, and with nitrogen can put it further. Its conduction edge passes over up to as many empty levels that are spread over fewer than ten atoms.", "run_times": ["r²SCAN and HSE06 on the channel in our DFT code, 2 runs (3 to 12 atoms): 24 to 45 s each on 16 vCPUs (AMD EPYC, Intel Xeon).", "melt, quench and vibrations of the glass with PET-MAD, 6 runs (105 atoms): 1,690 to 1,758 s each on 4 vCPUs (AMD EPYC).", "r²SCAN relaxation of the glass in our DFT code, 6 runs (105 atoms): 90 to 302 s each on 16 vCPUs (AMD EPYC, Intel Xeon).", "levels of the glass in our DFT code, once with HSE06 and twice with dielectric-dependent PBE0, 6 runs (105 atoms): 228 to 776 s each on 16 vCPUs (AMD EPYC, Intel Xeon).", "melt and quench of the film with PET-MAD, 16 runs (137 atoms): 1,445 to 3,512 s each on 4 vCPUs (AMD EPYC).", "relaxation of the sheet on the film with PET-MAD and D3, 16 runs (173 atoms): 386 to 1,202 s each on 4 vCPUs (AMD EPYC).", "r²SCAN+rVV10 relaxation of the stack in our DFT code, 16 runs (173 atoms): 85 to 208 s each on 16 vCPUs (AMD EPYC, Intel Xeon)."]}